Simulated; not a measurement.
{"material": "amorphous SiO₂/largely crystalline HfO₂ with an oxide layer of 50% Ba and 50% La", "family": "dipole layers between amorphous silica and largely crystalline hafnia", "design": {"dopant": "Ba", "codopant": "La", "share": 50}, "added_cations_1e14_per_cm2": {"Ba": 3.63, "La": 3.63}, "method": "Learned potentials made this structure. NEP89 quenched the two films, and PET-MAD relaxed them, and then, with every mass set to 25 u, melted the middle of the stack at 5000 K, held it at 3200 K for 4.5 ps, cooled it to 1400 K in 9 ps and then to 100 K, and relaxed it. r²SCAN at 500 eV (PAW, Γ point, dipole correction) then relaxed it for up to 12 steps, towards 0.12 eV/Å. Atoms tagged 0 stayed where the potentials put them, and those tagged 2 moved as one body. The undoped stacks' and crystalline oxides' values were calculated beforehand in the DFT code, with the same PAW files. A threshold shift is the vacuum step of a blank, which is the same stack with a layer of HfO₂, less this stack's.", "check_against_measurements": "This method missed its check: for six elements, differences between mean shifts were 0.32 V off, where 0.25 was allowed and predicting no change gives 0.44. That supports a large change's direction, and not its size. The other quantities are unchecked. No measured shift was compared for Ba.", "limits": "There is no silicon channel, gate metal or fixed charge, and the layer was put at the interface by hand. The potentials have no explicit long-range electrostatics. PET-MAD's energies favour large dipoles more than r²SCAN's do, so it probably exaggerates differences between layers. The slab's free faces can set its gap. The melt's height is fixed by an assumed volume for each oxide, which the added thickness mostly repeats.", "note": "This is one small glass. Its step scatters from glass to glass by 0.6 to 1.2 V, depending on the layer, so only the mean of many is a prediction. A state's shares are as the DFT code divides it among the atoms, and another division would give other shares.", "zero_of_the_shifts": "The blank only adds HfO₂ to HfO₂, which should shift nothing, yet its vacuum step lies 0.26 ± 0.05 V from that of the stack with no layer, for an unknown cause. So the zero of these shifts is unsure by about that much, and those from the blank were mostly more negative than the measured ones.", "threshold_shift_of_all_cells_V": {"mean": -1.017, "standard_error": 0.071, "cells": 128, "mean_from_the_stack_with_no_layer": -0.752}, "r2SCAN": {"vacuum_step_hafnia_less_silica_eV": 0.159, "slab_gap_eV": 3.819, "highest_filled_state_shares": {"O": 0.95, "Si": 0.0, "Hf": 0.05, "Ba": 0.0, "La": 0.0}, "lowest_empty_state_shares": {"O": 0.57, "Si": 0.15, "Hf": 0.0, "Ba": 0.02, "La": 0.27}, "threshold_shift_V": -1.803, "largest_force_left_eV_per_angstrom": 0.09, "dopants": {"Ba": {"effective_coordination_number": 6.27, "oxygen_bond_angstrom": 2.758, "share_of_its_oxygens_on_Si": 0.43, "share_of_its_oxygens_on_Hf": 0.7}, "La": {"effective_coordination_number": 5.31, "oxygen_bond_angstrom": 2.44, "share_of_its_oxygens_on_Si": 0.7, "share_of_its_oxygens_on_Hf": 0.35}}, "Si_O_Si_bridges": 41, "oxygens_on_one_Si": 14, "O_O_bonds": 0}, "structure_from_the_learned_potentials": {"cell_angstrom": [10.5, 10.5, 29.0], "elements": "O Si Si O O Si Si O O Si O O Si O O O O O Si O O O O O O O O O Si O O Si O O O Si Si O O O Si O O O Si O O Si O O Si Si Si O Si O O O O Si O O Si Si Si O Si Si O O O O O O Hf O Hf Hf O O O O Hf Hf O Hf O O O O O O Hf Hf O O Hf Hf O O Hf O O Hf Hf O O O O Hf Hf O O Hf O O Hf O O O O O Hf O O Hf O Hf O Hf O O O O Hf O O O Hf O O O O Hf O Ba La La O O O O Ba Ba La O O O O O Ba La", "tags": "011101000001011010001111010101010000000011110111101000111001010111011001112211222121221112221211221122122221111211211122121212111222221211221121111111111111111111", "positions_angstrom": [[0.079, 10.281, 7.384], [9.89, 2.643, 9.914], [10.236, 4.731, 13.383], [0.672, 3.597, 9.512], [1.404, 2.57, 7.181], [7.014, 2.944, 8.836], [5.028, 10.358, 6.749], [2.867, 2.865, 5.07], [10.083, 4.404, 7.404], [9.795, 4.608, 5.793], [2.537, 8.238, 8.153], [6.75, 1.471, 9.419], [1.362, 2.436, 5.559], [0.894, 6.657, 9.891], [0.957, 0.488, 12.21], [9.0, 10.304, 5.225], [8.041, 7.701, 11.224], [5.268, 10.115, 8.328], [1.043, 3.939, 7.98], [8.203, 4.44, 5.442], [8.591, 9.29, 9.095], [6.925, 6.13, 9.115], [2.478, 2.485, 11.755], [0.752, 9.241, 9.922], [4.459, 1.349, 6.445], [6.259, 3.764, 15.423], [0.972, 0.906, 5.169], [4.537, 9.325, 15.368], [0.024, 10.211, 5.747], [6.732, 0.896, 14.469], [4.045, 9.175, 6.216], [5.668, 0.334, 9.747], [6.815, 3.069, 7.225], [0.403, 8.743, 5.226], [2.076, 5.134, 7.586], [9.358, 0.05, 8.437], [3.682, 5.298, 7.808], [0.218, 3.483, 5.032], [10.279, 6.094, 5.343], [7.656, 1.917, 5.106], [5.739, 5.418, 9.881], [2.953, 7.431, 12.675], [6.51, 9.778, 10.696], [0.697, 3.305, 13.432], [0.621, 7.326, 5.966], [4.126, 5.483, 9.37], [10.079, 2.481, 11.475], [8.046, 9.166, 10.652], [9.157, 10.051, 11.459], [2.228, 7.192, 5.755], [1.472, 7.502, 13.29], [4.264, 2.882, 5.917], [7.805, 0.562, 5.971], [8.265, 0.832, 7.516], [7.448, 10.452, 15.547], [4.464, 0.914, 10.675], [8.525, 3.374, 9.409], [6.435, 10.212, 5.966], [4.238, 3.925, 7.174], [3.999, 1.756, 12.053], [4.31, 6.599, 7.054], [5.594, 5.729, 11.468], [3.308, 7.849, 6.764], [0.951, 2.139, 12.281], [1.12, 7.9, 8.918], [9.995, 1.154, 9.388], [7.058, 3.302, 5.654], [0.256, 9.691, 11.461], [5.982, 3.805, 9.694], [5.545, 3.432, 5.037], [0.199, 7.421, 7.55], [9.602, 1.664, 18.315], [9.621, 8.981, 18.214], [4.575, 1.838, 18.174], [4.238, 3.687, 22.442], [0.356, 3.69, 23.916], [5.59, 9.12, 19.844], [2.718, 8.826, 16.155], [5.653, 5.442, 21.959], [3.123, 5.437, 22.154], [2.798, 0.186, 23.965], [0.949, 5.905, 13.293], [6.901, 1.936, 23.542], [3.468, 3.706, 18.441], [8.375, 5.438, 22.154], [6.902, 8.936, 23.542], [6.789, 8.232, 18.524], [1.561, 10.467, 19.767], [6.54, 10.477, 16.967], [8.047, 7.186, 23.966], [5.606, 3.69, 23.914], [5.65, 1.94, 21.957], [3.092, 0.44, 18.604], [1.652, 8.935, 23.544], [2.013, 2.282, 18.838], [10.072, 3.679, 20.3], [1.652, 5.436, 23.545], [4.239, 7.187, 22.443], [8.854, 0.365, 16.192], [7.07, 3.201, 18.99], [1.652, 1.936, 23.542], [0.356, 0.19, 23.916], [4.63, 5.392, 18.206], [9.489, 3.687, 22.442], [9.488, 7.189, 22.442], [0.356, 7.192, 23.918], [0.401, 1.941, 21.959], [4.731, 5.51, 14.032], [1.648, 7.192, 20.072], [4.946, 5.242, 16.045], [3.184, 6.944, 18.726], [3.124, 8.936, 22.154], [2.689, 0.294, 16.638], [0.266, 5.545, 19.728], [8.047, 0.186, 23.965], [2.054, 5.158, 18.698], [8.46, 0.047, 18.306], [3.872, 7.144, 16.588], [2.797, 7.184, 23.967], [3.124, 1.939, 22.153], [4.273, 9.131, 18.223], [8.374, 8.938, 22.154], [5.83, 8.352, 16.707], [2.798, 3.686, 23.968], [1.412, 8.082, 14.809], [9.488, 0.188, 22.441], [6.914, 0.241, 19.686], [5.836, 2.022, 19.822], [9.592, 7.165, 20.359], [4.237, 0.188, 22.441], [5.606, 0.191, 23.915], [0.403, 5.442, 21.96], [8.374, 1.938, 22.152], [5.605, 7.19, 23.918], [0.391, 8.779, 19.767], [0.402, 8.94, 21.958], [1.768, 8.293, 17.844], [7.298, 8.839, 15.21], [6.903, 5.436, 23.544], [5.653, 8.94, 21.959], [4.363, 0.246, 20.303], [4.409, 3.499, 20.271], [8.048, 3.686, 23.967], [0.317, 1.782, 19.844], [9.225, 4.899, 12.11], [9.448, 7.295, 16.249], [4.694, 1.507, 15.556], [9.09, 6.042, 10.056], [4.885, 3.08, 12.38], [3.672, 3.661, 16.4], [4.501, 7.361, 20.244], [6.529, 6.499, 16.329], [6.961, 5.691, 19.601], [5.303, 8.805, 13.024], [3.4, 5.148, 12.22], [9.62, 5.548, 18.137], [0.452, 8.4, 12.41], [9.61, 0.09, 20.319], [3.944, 0.77, 13.299], [9.314, 4.858, 14.682], [8.644, 3.448, 16.835], [6.734, 4.339, 13.311]]}, "structure_after_r2SCAN": {"cell_angstrom": [10.5, 10.5, 29.0], "elements": "O Si Si O O Si Si O O Si O O Si O O O O O Si O O O O O O O O O Si O O Si O O O Si Si O O O Si O O O Si O O Si O O Si Si Si O Si O O O O Si O O Si Si Si O Si Si O O O O O O Hf O Hf Hf O O O O Hf Hf O Hf O O O O O O Hf Hf O O Hf Hf O O Hf O O Hf Hf O O O O Hf Hf O O Hf O O Hf O O O O O Hf O O Hf O Hf O Hf O O O O Hf O O O Hf O O O O Hf O Ba La La O O O O Ba Ba La O O O O O Ba La", "tags": "011101000001011010001111010101010000000011110111101000111001010111011001112211222121221112221211221122122221111211211122121212111222221211221121111111111111111111", "positions_angstrom": [[0.079, 10.281, 7.384], [9.923, 2.601, 9.933], [10.17, 4.388, 13.271], [0.679, 3.587, 9.516], [1.404, 2.57, 7.181], [7.028, 2.9, 8.84], [5.028, 10.358, 6.749], [2.867, 2.865, 5.07], [10.083, 4.404, 7.404], [9.795, 4.608, 5.793], [2.537, 8.238, 8.153], [6.762, 1.432, 9.438], [1.362, 2.436, 5.559], [0.873, 6.571, 9.828], [0.996, 0.248, 12.288], [9.0, 10.304, 5.225], [8.047, 7.628, 11.185], [5.268, 10.115, 8.328], [1.043, 3.939, 7.98], [8.203, 4.44, 5.442], [8.612, 9.277, 9.085], [6.911, 6.081, 9.116], [2.505, 2.249, 11.781], [0.773, 9.152, 9.946], [4.459, 1.349, 6.445], [6.244, 3.079, 15.263], [0.972, 0.906, 5.169], [4.528, 8.606, 15.226], [0.024, 10.211, 5.747], [6.796, 0.038, 14.269], [4.045, 9.175, 6.216], [5.697, 0.273, 9.748], [6.815, 3.069, 7.225], [0.403, 8.743, 5.226], [2.076, 5.134, 7.586], [9.358, 0.05, 8.437], [3.682, 5.298, 7.808], [0.218, 3.483, 5.032], [10.279, 6.094, 5.343], [7.656, 1.917, 5.106], [5.736, 5.364, 9.894], [2.887, 7.076, 12.628], [6.548, 9.72, 10.673], [0.692, 3.028, 13.454], [0.621, 7.326, 5.966], [4.13, 5.452, 9.365], [10.162, 2.27, 11.457], [8.074, 9.105, 10.641], [9.194, 9.944, 11.473], [2.228, 7.192, 5.755], [1.397, 7.159, 13.212], [4.264, 2.882, 5.917], [7.805, 0.562, 5.971], [8.265, 0.832, 7.516], [7.501, 9.606, 15.36], [4.421, 0.757, 10.598], [8.543, 3.307, 9.412], [6.435, 10.212, 5.966], [4.238, 3.925, 7.174], [4.03, 1.51, 12.025], [4.31, 6.599, 7.054], [5.597, 5.615, 11.488], [3.308, 7.849, 6.764], [0.989, 1.884, 12.305], [1.125, 7.852, 8.916], [10.038, 1.141, 9.345], [7.058, 3.302, 5.654], [0.269, 9.501, 11.501], [5.98, 3.758, 9.674], [5.545, 3.432, 5.037], [0.199, 7.421, 7.55], [9.6, 0.865, 18.108], [9.648, 8.172, 18.113], [4.58, 1.059, 18.053], [4.243, 2.88, 22.29], [0.361, 2.883, 23.765], [5.606, 8.357, 19.688], [2.742, 8.148, 16.077], [5.658, 4.635, 21.808], [3.129, 4.63, 22.002], [2.803, -0.621, 23.813], [0.831, 5.586, 13.175], [6.907, 1.129, 23.391], [3.447, 2.91, 18.331], [8.38, 4.63, 22.003], [6.908, 8.128, 23.391], [6.832, 7.506, 18.356], [1.552, 9.704, 19.673], [6.595, 9.732, 16.774], [8.052, 6.378, 23.815], [5.612, 2.883, 23.763], [5.656, 1.133, 21.805], [3.08, -0.333, 18.511], [1.658, 8.127, 23.392], [2.004, 1.499, 18.724], [10.047, 2.878, 20.133], [1.657, 4.629, 23.393], [4.244, 6.38, 22.292], [8.95, -0.657, 15.999], [7.054, 2.446, 18.809], [1.657, 1.129, 23.391], [0.362, -0.617, 23.764], [4.609, 4.612, 18.107], [9.495, 2.88, 22.291], [9.494, 6.381, 22.291], [0.361, 6.384, 23.767], [0.407, 1.134, 21.807], [4.702, 5.019, 14.026], [1.65, 6.374, 19.951], [4.911, 4.517, 16.0], [3.171, 6.151, 18.615], [3.13, 8.129, 22.003], [2.711, -0.412, 16.535], [0.257, 4.741, 19.58], [8.053, -0.622, 23.814], [2.039, 4.366, 18.548], [8.48, -0.769, 18.149], [3.863, 6.401, 16.488], [2.802, 6.377, 23.815], [3.129, 1.132, 22.002], [4.34, 8.419, 18.044], [8.379, 8.13, 22.003], [5.823, 7.591, 16.561], [2.803, 2.879, 23.816], [1.324, 7.603, 14.765], [9.493, -0.619, 22.29], [6.911, -0.519, 19.499], [5.853, 1.252, 19.679], [9.596, 6.36, 20.204], [4.243, -0.62, 22.29], [5.611, -0.616, 23.764], [0.408, 4.634, 21.808], [8.38, 1.131, 22.001], [5.611, 6.383, 23.766], [0.421, 7.988, 19.641], [0.408, 8.133, 21.807], [1.831, 7.616, 17.799], [7.24, 8.0, 15.026], [6.908, 4.629, 23.392], [5.658, 8.133, 21.808], [4.372, -0.544, 20.164], [4.405, 2.702, 20.13], [8.053, 2.879, 23.815], [0.281, 0.988, 19.684], [9.212, 4.602, 11.962], [9.423, 6.64, 16.127], [4.788, 0.796, 15.51], [9.09, 5.955, 10.04], [4.949, 2.814, 12.263], [3.684, 2.895, 16.291], [4.511, 6.597, 20.073], [6.534, 5.709, 16.275], [6.982, 4.948, 19.454], [5.369, 8.398, 12.872], [3.417, 4.825, 12.217], [9.637, 4.769, 17.966], [0.426, 8.153, 12.372], [9.588, -0.696, 20.151], [4.005, 0.466, 13.219], [9.155, 4.408, 14.51], [8.656, 2.752, 16.702], [6.773, 4.026, 13.306]]}, "run_times": ["melt and quench of 2 cells with the learned potential PET-MAD, 64 runs (162 atoms): 1,986 to 5,332 s each on 4 vCPUs (AMD EPYC, Intel Xeon).", "r²SCAN relaxation, 128 runs (162 atoms): 138 to 1,000 s each on 16 vCPUs (AMD EPYC, Intel Xeon).", "HSE06 single point, 4 runs (162 atoms): 457 to 751 s each on 16 vCPUs (AMD EPYC)."]}